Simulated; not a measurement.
{"formula": "C9H10ClNO3", "space_group": "Cc", "property": "Bader charges", "method": {"name": "r²SCAN+rVV10, with Bader's analysis of the density", "program": "our DFT code", "known_error": "In our tests on over 100 crystals, our DFT code's and VASP's mean charges of an element differed by 0.01 e in the median, and by about 0.3 e at most, in perchlorates, where our DFT code's match a calculation with all the electrons."}, "notes": ["Sites are numbered by element in the order of the structure's list, and are given only where an element's atoms differ by 0.05 e or more.", "A Bader charge is not an oxidation state: in a salt it's usually smaller, and in an alloy it also counts how the atoms share the space.", "Our own script averages the atoms' charges, and gives any maximum of the density on a bond between two like atoms of a non-metal or metalloid to those atoms.", "The remaining notes are on the crystal's structure and ground state.", "In a crystal of molecules, the gap in r²SCAN+rVV10 was typically 35 to 45% narrower than by G₀W₀ in our tests."], "structure": {"cell": {"a": 5.436, "b": 29.472, "c": 5.846, "beta": 108.9}, "sites": [["C", "4a", 0, 0.0523, 0], ["C", "4a", 0.0461, 0.1485, 0.1723], ["C", "4a", 0.0446, 0.1712, 0.9628], ["C", "4a", 0.1334, 0.0638, 0.27], ["C", "4a", 0.1876, 0.305, 0.6909], ["C", "4a", 0.188, 0.2821, 0.4827], ["C", "4a", 0.2451, 0.1123, 0.2752], ["C", "4a", 0.3658, 0.3394, 0.7858], ["C", "4a", 0.3664, 0.2942, 0.3689], ["H", "4a", 0.0297, 0.0594, 0.561], ["H", "4a", 0.049, 0.2961, 0.7815], ["H", "4a", 0.0495, 0.2551, 0.4082], ["H", "4a", 0.1447, 0.4588, 0.25], ["H", "4a", 0.1486, 0.4502, 0.547], ["H", "4a", 0.1834, 0.1619, 0.8732], ["H", "4a", 0.2763, 0.0039, 0.367], ["H", "4a", 0.3868, 0.1113, 0.1792], ["H", "4a", 0.3667, 0.3565, 0.9499], ["H", "4a", 0.3652, 0.277, 0.2045], ["O", "4a", 0.1381, 0.0496, 0.8663], ["O", "4a", 0.3463, 0.0347, 0.368], ["O", "4a", 0.4473, 0.4402, 0.8838], ["N", "4a", 0.2463, 0.4537, 0.4274], ["Cl", "4a", 0.4301, 0.1262, 0.584]], "relaxed_in": "r²SCAN+rVV10", "starting_structure": "a measured one from the Crystallography Open Database"}, "values": {"mean_charges_e": {"C": 0.29, "H": 0.27, "O": -1.22, "N": -1.3, "Cl": -0.28}, "charges_of_unlike_sites_e": {"C1": 1.56, "C2": -0.03, "C3": -0.05, "C4": 1.16, "C5": -0.05, "C6": -0.04, "C7": 0.11, "C8": -0.04, "C9": -0.03, "H1": 0.64, "H2": 0.05, "H3": 0.06, "H4": 0.49, "H5": 0.49, "H6": 0.07, "H7": 0.62, "H8": 0.09, "H9": 0.08, "H10": 0.05, "O1": -1.27, "O2": -1.17, "O3": -1.21}, "mean_basin_volumes_Å3": {"C": 9.2, "H": 4.7, "O": 15.7, "N": 15.8, "Cl": 27.6}}, "ground_state": {"method": "r²SCAN+rVV10", "program": "our DFT code", "energy_above_hull_meV_per_atom": 227, "magnetic_order": "none"}, "notes_on_the_results": {"notes": ["The remaining notes are on the crystal's structure and ground state.", "Its volume ends 6% smaller than in the measured structure from which it began. The calculation leaves out thermal and zero-point expansion."]}, "run_times": {"this_property": ["Our DFT code, r²SCAN+rVV10 single point with Bader charges (48 atoms, 120 k-points): 37 s on 16 vCPUs (AMD EPYC)."]}}